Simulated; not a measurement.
{"formula": "Li6AtBr5", "space_group": "C2/m", "property": "refractive index and optical absorption", "method": {"name": "r²SCAN with spin–orbit coupling, by independent particles, with the shift that would give HSE06's gap without the coupling, and without excitons, local fields or phonons", "program": "dft", "known_error": "In our tests it missed 15 measured gaps of compounds of Tl, Pb or Bi by 0.4 eV on average, mostly too low, and eight refractive indices were 4% too high."}, "notes": ["Each transition is smeared by 0.1 eV, which limits how well an onset is placed.", "The onsets rest on HSE06's gap, which is too narrow in such halides, and leave out excitons, which lower a real edge and so take back part of that error. In our tests on five, that gap lay from 1.5 eV under the measured edge of absorption to 0.3 above it.", "The remaining notes are on the crystal's structure and ground state.", "Nearly all the compounds of At from which the hull is built are copies of like elements' compounds, so a missing competing phase is likelier than usual.", "Spin–orbit coupling, left out unless a result names it, is strong in At. In our r²SCAN tests it raised four astatides' formation energies by 0.2 eV per At atom, lowered KAtF₄'s by as much, and narrowed the astatides' gaps by up to 0.9 eV.", "The gap in r²SCAN is typically 20 to 30% too narrow, by our tests.", "With spin–orbit coupling a gap in r²SCAN is usually too narrow, so it needn't be nearer the real one than the gap without."], "values": {"refractive_index_at_long_wavelengths": 1.89, "electronic_permittivity": 3.57, "refractive_index_at_589_nm": 1.93, "birefringence_at_long_wavelengths": 0.002, "birefringence_at_589_nm": 0.002, "abbe_number": 29, "onset_of_direct_absorption_at_1_per_μm_eV": 4.64, "onset_above_band_gap_eV": 0.15, "onset_of_direct_absorption_at_10_per_μm_eV": 5.49, "direct_absorption_at_589_nm_per_μm": 0, "efficiency_of_an_ideal_solar_cell_0.5_μm_thick_by_direct_absorption_percent": 0.0}, "structure": {"cell": {"a": 6.895, "b": 11.964, "c": 6.874, "beta": 109.33}, "sites": [["Li", "4i", 0.2732, 0, 0.7443], ["Li", "8j", 0.2368, 0.3219, 0.743], ["At", "2a", 0, 0, 0], ["Br", "2d", 0, 0.5, 0.5], ["Br", "4g", 0, 0.334, 0], ["Br", "4h", 0, 0.1698, 0.5]], "relaxed_in": "r²SCAN", "starting_structure": "a guess, made by putting other elements into another crystal's structure, with its cell estimated from like compounds, by learned potentials and a fit to DFT's volumes"}, "ground_state": {"method": "r²SCAN", "program": "dft", "energy_above_hull_meV_per_atom": 29, "magnetic_order": "none"}, "notes_on_the_results": {"notes": ["Every transition is moved up by 0.25 eV, which without the coupling would make the least direct gap 5.07 eV, as in HSE06. The coupling narrows r²SCAN's least direct gap by 0.56 eV, to 4.27 eV, which the shift makes 4.51 eV. It narrows r²SCAN's band gap by 0.46 eV, and the same change turns the 4.95 eV in HSE06 into 4.49 eV.", "Some polarisation reaches 1 per μm at 4.58 eV, and at 4.70 eV all of them do, a spread of 0.12 eV. The first polarisation lies at 50° from a and the last along b, 90° apart.", "Up to 12 eV, the mean ε₂, smoothed by 0.1 eV, has peaks of 7.7 at 8.3 eV and 6.7 at 9.8 eV.", "Without the coupling, by the same functional and shift, absorption would reach 1 per μm at 5.19 eV, which is 0.24 eV above its band gap of 4.95 eV; the spread between polarisations would be 0.16 eV; the index at 589 nm would be 1.93; the Abbe number would be 30.8; a film's efficiency would be 0.0%."]}, "run_times": {"this_property": ["r²SCAN single point (12 atoms, 36 k-points): 7 s on 4 vCPUs (AMD EPYC).", "HSE06 single point with band energies (12 atoms, 3×3×3 k-mesh, bands at 6 k-points): 12 s on 16 vCPUs (AMD EPYC).", "r²SCAN+SOC single point with band energies (12 atoms, 36 k-points, with a search for the band edges over many further k-points): 1.8 min on 16 vCPUs (Intel Xeon).", "r²SCAN+SOC single point with independent-particle optics (12 atoms, 4×4×4 k-mesh, 12×12×12 k-mesh for the optics, 102 empty bands): 36 min on 16 vCPUs (Intel Xeon).", "r²SCAN single point with independent-particle optics (12 atoms, 4×4×4 k-mesh, 12×12×12 k-mesh for the optics, 51 empty bands): 52 s on 16 vCPUs (AMD EPYC).", "r²SCAN single point with independent-particle optics (12 atoms, 4×4×4 k-mesh, 51 empty bands, k·p interpolation between the k-points): 10 min on 4 vCPUs (Intel Xeon).", "Together these used 11 vCPU-hours."]}}